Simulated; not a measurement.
{"formula": "NbRh6Ga5", "space_group": "Immm", "property": "orbital make-up of the electronic states", "method": {"name": "r²SCAN, with Löwdin's projections of the states", "program": "our DFT code", "known_error": "In our tests on 61 crystals, our DFT code and VASP agreed within 0.05 eV on a centre and 1 point on a share nine times in ten, but another choice of orbitals often changes a share by 10 to 60% of itself, and typically moves a centre by 0.1 eV, or by 0.3 for an early metal's d and 0.7 for a metal's p."}, "notes": ["Our DFT code projects the states on free atoms' orbitals, made orthogonal by Löwdin's method, and our own script averages over energy, so counts and shares are approximate.", "A shell's centre is the mean energy of the middle 80% of its filled states, over all its element's atoms, and its marks are the means around their 10% and 90% points. Its count includes its share of the bonds, so a formally empty shell has one too.", "Energies are from the Fermi level, and states are counted down to −12 eV, or −17 for Nb 4d, Ga 4s and Ga 4p. A shell may have gaps between its marks, so its centre is a mean and needn't be a level. Weight in a distant band can pull a mark far out, and the centre too.", "Densities of states are of both spins, and are converged to about 5%, except beside narrow peaks and in dips. Those at the Fermi level are averaged over about 0.1 eV, so beside a steep edge they take in its tail.", "The rest of the states lies in shells that aren't named, such as most elements' outer s, or in no orbital, as between the atoms. Most metals' empty p shells aren't projected on, so their neighbours' counts and shares take in part of that weight."], "structure": {"cell": {"a": 4.154, "b": 6.55, "c": 12.355}, "sites": [["Nb", "2a", 0, 0, 0], ["Rh", "4h", 0, 0.2382, 0.5], ["Rh", "8l", 0, 0.2509, 0.1684], ["Ga", "2d", 0.5, 0, 0.5], ["Ga", "4i", 0, 0, 0.3321], ["Ga", "4j", 0.5, 0, 0.1631]], "relaxed_in": "r²SCAN", "starting_structure": "a calculated one from the Alexandria database"}, "values": {"filled_shells": {"Nb 4d": {"electrons_per_atom": 3.9, "centre_eV": -3.95, "lower_mark_eV": -6.5, "upper_mark_eV": -1.2}, "Rh 4d": {"electrons_per_atom": 8.4, "centre_eV": -3.23, "lower_mark_eV": -5.5, "upper_mark_eV": -1.5}, "Ga 4s": {"electrons_per_atom": 1.0, "centre_eV": -8.09, "lower_mark_eV": -10.1, "upper_mark_eV": -4.1}, "Ga 4p": {"electrons_per_atom": 2.1, "centre_eV": -4.59, "lower_mark_eV": -8.3, "upper_mark_eV": -1.5}}, "states_at_the_fermi_level_per_eV_per_atom": 0.34, "mean_states_per_eV_per_atom_in_ranges_from_the_fermi_level": {"−1.5 to 0 eV": 0.36, "−0.3 to 0 eV": 0.29, "0 to 0.3 eV": 0.45, "0 to 1.5 eV": 0.62}, "shares_at_the_fermi_level_percent": {"Rh 4d": 54, "Ga 4p": 20, "Nb 4d": 16, "Ga 4s": 4, "the rest": 7}, "states_at_the_fermi_level_per_eV_per_atom_of_its_element": {"Nb 4d": 0.66, "Rh 4d": 0.37, "Ga 4s": 0.029, "Ga 4p": 0.16}}, "ground_state": {"method": "r²SCAN", "program": "our DFT code", "energy_above_hull_meV_per_atom": 30, "magnetic_order": "none"}, "notes_on_the_results": {"notes": ["Within 1.5 eV of the Fermi level the density of states, per eV and atom and averaged over about 0.1 eV, is highest (0.86) at +0.55 eV. Within 1.5 eV of the Fermi level it is lowest (0.27) at −0.20 eV."]}, "run_times": {"this_property": ["Our DFT code, r²SCAN single point with density of states (12 atoms, 9×9×9 k-mesh, 17×17×17 k-mesh for the density of states): 71 s on 16 vCPUs (AMD EPYC)."]}}